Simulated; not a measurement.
{"formula": "La2AsS", "space_group": "R-3m", "property": "Bader charges", "method": {"name": "r²SCAN+rVV10, with Bader's analysis of the density", "program": "our DFT code", "known_error": "In our tests on over 100 crystals, our DFT code's and VASP's mean charges of an element differed by 0.01 e in the median, and by about 0.3 e at most, in perchlorates, where our DFT code's match a calculation with all the electrons."}, "notes": ["A Bader charge is not an oxidation state: in a salt it's usually smaller, and in an alloy it also counts how the atoms share the space.", "Our own script averages the atoms' charges, and gives any maximum of the density on a bond between two like atoms of a non-metal or metalloid to those atoms.", "Electrons between the atoms, as in an electride, count as an atom's unless the density has a maximum there."], "values": {"mean_charges_e": {"La": 1.63, "As": -1.76, "S": -1.5}, "mean_basin_volumes_Å3": {"La": 22.8, "As": 34.1, "S": 29.6}}, "structure": {"cell": {"a": 4.273, "c": 20.749}, "sites": [["La", "6c", 0, 0, 0.2493], ["As", "3a", 0, 0, 0], ["S", "3b", 0, 0, 0.5]], "relaxed_in": "r²SCAN+rVV10", "starting_structure": "a calculated one from the Alexandria database"}, "ground_state": {"method": "r²SCAN+rVV10", "program": "our DFT code", "energy_above_hull_meV_per_atom": 0, "magnetic_order": "none"}, "run_times": {"this_property": ["Our DFT code, r²SCAN+rVV10 single point with Bader charges (4 atoms, 2,048 k-points): 21 s on 4 vCPUs (AMD EPYC)."]}}